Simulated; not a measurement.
{"formula": "Hf3Ti4Sn2", "space_group": "C2/m", "property": "altermagnetism and spin splitting", "method": {"name": "r²SCAN", "program": "dft", "known_error": "Its classing of a given order agreed with a second analysis for all 137 antiferromagnets in our tests, so it is as sure as the calculated order and structure."}, "notes": ["The values leave out spin–orbit coupling.", "The remaining notes are on the crystal's structure and ground state.", "r²SCAN can give a metal moments that are too large, or that the real one lacks, and can choose the wrong order."], "caution": "The crystal's structure or ground state is in some doubt; see the notes after the results.", "values": {"is_altermagnet": false, "largest_spin_moment_within_a_sphere_μB": 0.73}, "structure": {"cell": {"a": 10.076, "b": 4.015, "c": 9.495, "beta": 111.97}, "sites": [["Hf", "2a", 0, 0, 0], ["Hf", "4i", 0.341, 0, 0.4532], ["Ti", "4i", 0.0062, 0, 0.6829], ["Ti", "4i", 0.3314, 0, 0.1076], ["Sn", "4i", 0.3291, 0, 0.7779]], "relaxed_in": "r²SCAN", "starting_structure": "a calculated one from the Alexandria database"}, "ground_state": {"method": "r²SCAN", "program": "dft", "energy_above_hull_meV_per_atom": 66, "magnetic_order": "antiferromagnetic"}, "notes_on_the_results": {"notes": ["In the calculated order, spins are opposed in half of the Ti1–Ti2 pairs at 2.87 Å and in half of the Ti2–Ti2 pairs at 2.90 Å. An element's sites are numbered as they come in the structure. The real crystal's pattern can be another.", "It isn't an altermagnet, since a translation takes one spin's atoms to the other's, which makes the two spins' bands the same at every k-point. None of the orders that were searched is one.", "The remaining notes are on the crystal's structure and ground state.", "In its magnetic order, a distortion shifts atoms by up to 0.01 Å, which is averaged out in the structure that is given."]}}